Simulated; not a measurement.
{"formula": "Ba8Bi6O21", "space_group": "P-1", "property": "orbital make-up of the electronic states", "method": {"name": "r²SCAN, with Löwdin's projections of the states", "program": "our DFT code", "known_error": "In our tests on 61 crystals, our DFT code and VASP agreed within 0.05 eV on a centre and 1 point on a share nine times in ten, but another choice of orbitals often changes a share by 10 to 60% of itself, and typically moves a centre by 0.1 eV, or by 0.3 for an early metal's d and 0.7 for a metal's p."}, "notes": ["Our DFT code projects the states on free atoms' orbitals, made orthogonal by Löwdin's method, and our own script averages over energy, so counts and shares are approximate.", "A shell's centre is the mean energy of the middle 80% of its filled states, over all its element's atoms, and its marks are the means around their 10% and 90% points. Its count includes its share of the bonds, so a formally empty shell has one too.", "What a shell has below the lowest energy that is counted, as in the 2s bands of N, O and F, is left out, so its count can be short.", "Energies are from the Fermi level, and states are counted down to −12 eV, or −17 for Ba 5p and Bi 6s. A shell may have gaps between its marks, so its centre is a mean and needn't be a level. Weight in a distant band can pull a mark far out, and the centre too.", "Densities of states are of both spins, and are converged to about 5%, except beside narrow peaks and in dips. Those at the Fermi level are averaged over about 0.1 eV, so beside a steep edge they take in its tail.", "The rest of the states lies in shells that aren't named, such as most elements' outer s, or in no orbital, as between the atoms. Most metals' empty p shells aren't projected on, so their neighbours' counts and shares take in part of that weight.", "The empty d shell of Ba is projected on for the shares, and not for the counts.", "The d shell of Ba is wide enough to take in part of the neighbours' states, so its weight at the Fermi level can be too high.", "These states are calculated without spin–orbit coupling, which would split Ba 5p and Bi 6p."], "caution": "The crystal's structure or ground state is in some doubt; see the notes after the results.", "values": {"filled_shells": {"Ba 5p": {"electrons_per_atom": 5.9, "centre_eV": -11.75, "lower_mark_eV": -12.0, "upper_mark_eV": -10.4}, "Bi 6s": {"electrons_per_atom": 1.2, "centre_eV": -9.14, "lower_mark_eV": -11.1, "upper_mark_eV": -2.7}, "Bi 6p": {"electrons_per_atom": 1.2, "centre_eV": -4.57, "lower_mark_eV": -6.7, "upper_mark_eV": -2.8}, "O 2p": {"electrons_per_atom": 5.1, "centre_eV": -2.62, "lower_mark_eV": -5.5, "upper_mark_eV": -1.6}}, "states_at_the_fermi_level_per_eV_per_atom": 0.11, "mean_states_per_eV_per_atom_in_ranges_from_the_fermi_level": {"−1.5 to 0 eV": 0.18, "−0.3 to 0 eV": 0.11, "0 to 0.3 eV": 0.095, "0 to 1.5 eV": 0.051}, "shares_at_the_fermi_level_percent": {"O 2p": 68, "Bi 6s": 22, "Bi 6p": 3, "Ba 5d": 1, "the rest": 5}, "states_at_the_fermi_level_per_eV_per_atom_of_its_element": {"Ba 5d": 0.007, "Bi 6s": 0.14, "Bi 6p": 0.022, "O 2p": 0.13}}, "structure": {"cell": {"a": 8.786, "b": 10.733, "c": 13.78, "alpha": 97.61, "beta": 90.23, "gamma": 113.46}, "sites": [["Ba", "2i", 0.0429, 0.5684, 0.3618], ["Ba", "2i", 0.1, 0.71, 0.0708], ["Ba", "2i", 0.1748, 0.8571, 0.7904], ["Ba", "2i", 0.2314, -0.011, 0.5026], ["Ba", "2i", 0.329, 0.1493, 0.2082], ["Ba", "2i", 0.394, 0.2855, 0.9303], ["Ba", "2i", 0.4315, 0.8635, 0.2924], ["Ba", "2i", 0.4675, 0.4312, 0.6433], ["Bi", "1a", 0, 0, 0], ["Bi", "1d", 0.5, 0, 0], ["Bi", "2i", 0.0723, 0.1443, 0.7159], ["Bi", "2i", 0.151, 0.2846, 0.4275], ["Bi", "2i", 0.212, 0.4247, 0.1427], ["Bi", "2i", 0.2835, 0.5693, 0.8565], ["Bi", "2i", 0.3562, 0.7088, 0.5786], ["O", "2i", -0.0337, 0.945, 0.6268], ["O", "2i", 0.0269, 0.9451, 0.1532], ["O", "2i", 0.0295, 0.5676, 0.8737], ["O", "2i", 0.114, 0.7108, 0.5579], ["O", "2i", 0.1788, 0.3426, 0.8089], ["O", "2i", 0.1094, 0.2252, 0.0547], ["O", "2i", 0.1403, 0.3249, 0.2689], ["O", "2i", 0.169, 0.2274, 0.5824], ["O", "2i", 0.1371, 0.8275, 0.3156], ["O", "2i", 0.265, 1.0199, 0.9765], ["O", "2i", 0.3069, 0.6106, 0.2312], ["O", "2i", 0.2722, 0.587, 0.6988], ["O", "2i", 0.2784, 0.5189, 0.0115], ["O", "2i", 0.2674, 0.5171, 0.4831], ["O", "2i", 0.285, 0.1199, 0.7449], ["O", "2i", 0.4104, 0.3071, 0.3988], ["O", "2i", 0.4313, 0.8791, 0.683], ["O", "2i", 0.4085, 0.9028, 0.1176], ["O", "2i", 0.3976, 0.7997, 0.9089], ["O", "2i", 0.4473, 0.822, 0.4666], ["O", "2i", 0.4521, 0.4125, 0.1485]], "relaxed_in": "r²SCAN", "starting_structure": "a calculated one from the Materials Project"}, "ground_state": {"method": "r²SCAN", "program": "our DFT code", "energy_above_hull_meV_per_atom": 4, "magnetic_order": "none"}, "notes_on_the_results": {"notes": ["Within 1.5 eV of the Fermi level the density of states, per eV and atom and averaged over about 0.1 eV, is highest (0.91) at the lower end of that range. Unaveraged, it is under 0.002, as in a gap or a very light band, from about +0.28 to +0.88 eV.", "The remaining notes are on the crystal's structure and ground state.", "The crystal's relaxation moved far from the starting structure.", "The ground state's Fermi level lies about 0.3 eV below a gap of about 0.6 eV, with 2 holes between them for every 70 atoms.", "By the formula's charges, its Bi has a partly filled s shell, so in the real crystal those ions may split into two valences and open a gap. In our tests BaBiO₃, SrBiO₃ and BiO₂ were metals with one Bi site, but had gaps in lower forms with two."]}, "run_times": {"this_property": ["Our DFT code, r²SCAN single point with density of states, 2 runs (70 atoms, 60 k-points, 280-point k-mesh for the density of states): 18 to 20 min each on 16 vCPUs (AMD EPYC).", "Of these, the runs added for the analysis of the shells (methods run: r²SCAN) used 4.9 vCPU-hours.", "Of these, the runs added for the analysis of the Fermi level (methods run: r²SCAN) used 5.3 vCPU-hours.", "A calculation may also rest on runs that weren't added for it."]}}